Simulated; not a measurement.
{"formula": "Y3SiS2", "space_group": "Immm", "property": "surface energy and work function", "of": {"face": "(0 0 1)", "termination": "YS, with YSi at 1.99 Å beneath it as cut"}, "method": {"name": "r²SCAN on a slab", "program": "dft", "known_error": "In our r²SCAN tests, work functions were 0.2 eV too low on average and up to 0.7 (37 faces of 16 crystals), and five elements' mean surface energies within 21% of measurement; compounds' are untested."}, "notes": ["The surface stress is rough: in our test on one face of a metal, it went from 0.8 to 1.9 N/m with the mesh and the thickness.", "The cut breaks 17.7 Y–S (2.85 Å) bonds per nm², for the two new faces together.", "The slab is bare and stoichiometric. A learned potential (PET-OMat) chose its cut and starting positions, from which r²SCAN relaxed it. A reconstruction may have been missed, and no other thickness was tried."], "structure": {"cell": {"a": 4.006, "b": 5.639, "c": 12.016}, "sites": [["Y", "2a", 0, 0, 0], ["Y", "4i", 0, 0, 0.336], ["Si", "2d", 0.5, 0, 0.5], ["S", "4j", 0.5, 0, 0.1675]], "relaxed_in": "r²SCAN", "starting_structure": "a calculated one from the Materials Project", "slab": {"atoms": 18, "thickness_A": 18.0, "surface_cell": {"a": 4.01, "b": 5.64, "gamma": 90.0}}}, "values": {"surface_energy_J_per_m2": 1.05, "work_function_eV": 2.31, "tensile_surface_stress_averaged_over_directions_N_per_m": 0.4, "outer_atoms_move_out_from_slab_middle_A": {"Y": -0.17, "S": 0.0}}, "ground_state": {"method": "r²SCAN", "program": "dft", "energy_above_hull_meV_per_atom": 0, "magnetic_order": "none"}, "run_times": {"this_property": ["The learned potential PET-OMat, first guess at the structure, which DFT may not use (6 atoms): 8 s on 4 vCPUs (AMD EPYC).", "The learned potential PET-OMat, screening and relaxations of candidate slabs, 3 runs (at most 112 atoms): from 18 s (1 face) to 1.9 min (14 faces) on 16 vCPUs (AMD EPYC), summing to 2.7 min.", "r²SCAN relaxation in a fixed cell, 4 runs (cell with vacuum): from 20 s (18 atoms, 63 k-points, 5 steps) to 2.4 min (36 atoms, 30 k-points, 6 steps) on 16 vCPUs (Intel Xeon), summing to 5.3 min.", "r²SCAN single point, 8 runs: from 9 s (6 atoms, 2,300 k-points) to 82 s (36 atoms, 56 k-points, cell with vacuum) on 16 vCPUs, summing to 4.5 min.", "Together these used 3.3 vCPU-hours.", "These runs were for 4 cuts of its faces together."]}}